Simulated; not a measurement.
{"formula": "RbAuPo2", "space_group": "P4/mbm", "property": "band gap", "method": {"name": "HSE06, without phonons or spin–orbit coupling, but for the values that name the coupling", "program": "dft", "known_error": "We have no test against measurement on compounds of Po or At, and in our tests on 56 of Tl, Pb or Bi, HSE06 without spin–orbit coupling missed the measured gap by 0.5 eV on average, and was usually too wide."}, "notes": ["HSE06's band edges were sought on its k-mesh, at points where the ground state's bands lie at or near their edges, and where its own levels pointed to a narrower gap. So a place that symmetry doesn't fix is usually taken from those bands, and is only rough.", "The change that spin–orbit coupling makes to the gap is from HSE06 made self-consistent with it.", "In our tests on 16 gaps under 4 eV, HSE06 with the coupling was 0.2 eV narrower than measured on average, and it can be 1 eV narrower in an ionic crystal.", "Coordinates of k are in the reciprocal axes of the conventional cell.", "The remaining notes are on the crystal's structure and ground state.", "Nearly all the compounds of Po from which the hull is built are copies of like elements' compounds, so a missing competing phase is likelier than usual."], "caution": "Some of these results are doubtful; see the notes after them.", "structure": {"cell": {"a": 8.412, "c": 4.142}, "sites": [["Rb", "2a", 0, 0, 0], ["Au", "2d", 0, 0.5, 0], ["Po", "4h", 0.1541, 0.6541, 0.5]], "relaxed_in": "r²SCAN+rVV10", "starting_structure": "a guess, made by putting other elements into another crystal's structure, with its cell estimated from like compounds, by learned potentials and a fit to DFT's volumes"}, "values": {"band_gap_eV": 0.83, "gap_type": "indirect", "valence_top_at": "Γ", "conduction_bottom_at": "near k = (0.32, 0.32, 0.23)", "least_direct_gap_eV": 1.36, "least_direct_gap_at": "near k = (0.18, 0.1, 0.2)", "band_gap_with_spin_orbit_eV": 0.0}, "ground_state": {"method": "r²SCAN+rVV10", "program": "dft", "energy_above_hull_meV_per_atom": 42, "band_gap_eV": 0.62, "band_gap_with_spin_orbit_eV": 0.0, "magnetic_order": "none"}, "notes_on_the_results": {"notes": ["With the coupling, any gap is under 0.05 eV.", "The remaining notes are on the crystal's structure and ground state.", "Spin–orbit coupling takes the ground state's density of states at the Fermi level from 0.00 to 0.17 per eV per atom."]}, "run_times": {"this_property": ["HSE06 single point with band energies, 3 runs (8 atoms): from 8 s (12 k-points, bands at 4 k-points) to 36 s (64 k-points, bands at 3 k-points) on 16 vCPUs, summing to 76 s.", "HSE06+SOC single point with band energies (8 atoms, 45 k-points, bands at 3 k-points): 4.5 min on 32 vCPUs (Intel Xeon).", "Together these used 2.7 vCPU-hours."]}}